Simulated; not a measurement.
{"formula": "Rb2CuTaSe4", "space_group": "Fddd", "property": "point defect", "of": {"defect": "interstitial H"}, "method": {"name": "r²SCAN+rVV10 supercell at one k-point, searched from several starting structures in PBEsol, corrected for its size, and set against HSE06's band edges", "program": "VASP 6.6.1, with our DFT code for the band edges and the permittivity, and pydefect 0.10.1 for the correction", "known_error": "Hydrogen's levels were 0.07 eV from measured ones on average in eight semiconductors, and localised holes were up to 0.8 eV too deep; formation energies were 0.5 eV off for Schottky and Frenkel pairs, nearly all in halides, and a like calculation of neutral oxygen vacancies was 0.8 eV off."}, "notes": ["Charges from +1 to −1 were calculated, in a supercell of 48 atoms whose images lie 11.0 Å apart. There, at one mean-value k-point, away from Γ, VASP relaxed eleven defect structures with PBEsol, and then, with r²SCAN+rVV10, the best at each charge that the defect held. A relaxation stops, often at its first step in the second functional, once it is predicted to gain under 4 meV more in the first or 8 meV in the second, and that gain is counted. One that runs out of steps may have up to 50 meV left. The size correction (after Kumagai and Oba) uses a static permittivity of 6.3 to 7.5 by axis.", "H₂ is taken as no richer than at 1000 K and 1 bar, and all else is at 0 K.", "The remaining notes are on the crystal's structure and ground state.", "r²SCAN+rVV10 puts Cu's and Ag's filled d levels too high, so such a compound's gap is typically 0.6 to 1.1 eV too narrow, and can close."], "caution": "Some of these results are doubtful; see the notes after them.", "values": {"host_band_gap_eV": 2.91, "stable_charges": [1, 0, -1], "transition_levels": [{"charges": "+1/0", "above_valence_band_eV": null, "below_conduction_band_eV": null}, {"charges": "0/-1", "above_valence_band_eV": 1.51, "below_conduction_band_eV": 1.4, "kind": "hole localised at the defect"}], "formation_energy_with_fermi_level_at_valence_band_top_eV": {"+1": 0.78, "0": 2.07, "-1": 3.58}, "formation_energy_with_fermi_level_in_mid_gap_eV": 2.07, "growth_for_these_energies": {"favours_the_defect": "most", "chemical_potentials_from_elements_at_0_K_eV": {"H": -0.71}, "in_equilibrium_with": ["H₂ gas at 1000 K and 1 bar"]}, "unpaired_electrons": {"+1": 0, "0": 1, "-1": 0}}, "structure": {"origin_choice": 2, "cell": {"a": 5.737, "b": 13.816, "c": 24.436}, "sites": [["Rb", "16g", 0.125, 0.125, 0.4457], ["Cu", "8a", 0.125, 0.125, 0.125], ["Ta", "8b", 0.125, 0.125, 0.625], ["Se", "32h", 0.1198, 0.2747, 0.9314]], "relaxed_in": "r²SCAN+rVV10", "starting_structure": "a measured one from the Crystallography Open Database"}, "ground_state": {"method": "r²SCAN+rVV10", "program": "our DFT code", "energy_above_hull_meV_per_atom": 0, "magnetic_order": "none"}, "notes_on_the_results": {"notes": ["Aligned by the mean electrostatic potential, HSE06's valence-band top lies 0.42 eV below r²SCAN+rVV10's, and its conduction-band bottom 0.24 eV above r²SCAN+rVV10's, whose gap is 2.24 eV with the supercell's settings. These values leave out spin–orbit coupling, which narrows the ground state's gap by 0.04 eV. Unless it is said below, a deep level stays put while those edges move, so its depth changes by that edge's shift.", "The level (+1/0) isn't settled, since if the localised hole comes out too deep, it comes out too near the valence band. The crossing (+1/−1) doesn't depend on that, and lies 1.40 eV above the valence-band top. At the level (0/−1) the hole is localised on and around one Se (one with 1 Cu, 4 Rb and 1 Ta neighbours). Its energy is taken from the orbital that it empties, in the distorted cell with that orbital filled, since r²SCAN would spread it out, and moves with the valence-band top from r²SCAN to HSE06. In our tests holes that spread this far over their neighbours came out 0.2 to 0.3 eV too deep in a cell of the usual size.", "At a charge of +1, it has 1 Se at 1.52 Å. At a charge of −1, it has 1 Ta at 1.80 Å and 1 Rb at 2.66 Å. At a charge of 0 the defect has the localised hole. 33% of its orbital is on one Se, with 13% on one H, 18% in all on two more Se, 9% on one Cu and 9% on one Ta, up to 4.8 Å away. The first Se's bond to Cu, of 2.45 Å, hardly changes, its bond to Ta, of 2.51 Å, shortens by 0.03 Å, and its 4 bonds to Rb, of 3.35 to 3.64 Å, lengthen by between 0.09 and 0.14 Å.", "The following capture's numbers are only for information, and aren't settled, since the carrier is loosely trapped, and in GaN such a one's emission came out 0.8 eV too low. At a charge of 0 the defect can capture an electron from the conduction-band bottom, which frees 1.40 eV. The atoms then move, by 3.8 amu^½ Å in mass-weighted distance, and give 0.44 eV to phonons, so the emission peaks at 0.96 eV. Of that relaxation, 0.10 eV is the correction for the cell's size, mostly for the ions' polarisation beyond it. The motion and its forces are only those within the cell. By the forces that set off that motion, the phonons' mean energy is 65 meV, and so the Huang–Rhys factor is 6.8. That makes the band 0.40 eV wide at half its height in the cold, and 0.43 eV at 300 K. The two states' parabolas cross 0.52 eV up, which is the classical barrier to capture without light. Any error in HSE06's gap passes into these energies.", "These numbers aren't settled, and are only for information. Counted from the valence-band top, the runs put the level (+1/0) at 1.29 eV.", "The charge 0 is stable by only 0.11 eV, which is within this method's error, so it may not be stable at all. Only its likeliest places were calculated, so a lower one may have been missed. Only the nearest neighbours are listed, so longer bonds may be left out. HSE06 often makes so wide a gap too narrow, by a few tenths of an eV or, in the widest, by over 2 eV, so levels may lie further from one edge or both than is given, and one just inside the true gap may be missed. The edges' error also passes into the formation energies of charged states, and of those with a shallow or localised carrier."]}, "run_times": {"this_property": ["Our DFT code, r²SCAN single point, 2 runs (16 atoms): 17 s (20 k-points) and 29 s (80 k-points) on 4 vCPUs (AMD EPYC).", "Our DFT code, r²SCAN single point with band energies, 2 runs (16 atoms, 20 k-points): 12 s (bands at 27 k-points) and 17 s (bands at 64 k-points) on 16 vCPUs (AMD EPYC).", "Our DFT code, HSE06 single point with band energies (16 atoms, 24 k-points, bands at 4 k-points): 3.4 min on 16 vCPUs (Intel Xeon).", "Our DFT code, r²SCAN single point with band energies (16 atoms, 75 k-points, bands at 4 k-points): 32 s on 4 vCPUs (Intel Xeon).", "Our DFT code, r²SCAN DFPT Γ-point phonons, permittivity and Born charges with their ground state (16 atoms, 40 k-points, further k-points of its own for the field's response): 76 s on 16 vCPUs (Intel Xeon).", "pydefect, finite-size charge corrections, 18 runs: 2 to 4 s each on 4 vCPUs (AMD EPYC), summing to 52 s.", "Its runs, timed or not, include those on the perfect crystal, and any on an element, but not those behind its hull of competing phases."]}}